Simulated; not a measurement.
{"reaction": "Ru(Me-amd)3 → Ru(Me-amd)2 + Me-amd", "what": "Loss of Me-amd from tris(N,N'-dimethylacetamidinato)ruthenium as a radical, in the gas", "ligands": {"Me-amd": "N,N'-dimethylacetamidinato"}, "about": "Each species is calculated as one uncharged molecule in vacuum, in its lowest form found, whatever its form in a real solid, liquid or vapour. Molecules are chosen to fill series, and some have never been made.", "series": ["Loss of Me-amd from M(Me-amd)3 as a radical, in the gas", "Loss of X from RuX3 as a radical, in the gas"], "method": {"program": "The DFT code, in Gaussian basis sets, with all electrons and scalar relativity (X2C).", "structures": "Shapes, conformers and spins were searched with the learned potential OrbMol-v2. The lowest few of each spin were then relaxed in PBE0-D3(BJ), which also gave the harmonic vibrations. That used x2c-TZVPPall on C and H, and the energies' basis on other atoms.", "energies": "Single points on those structures, each with a search for lower electronic states, in x2c-TZVPPall (quadruple zeta from K on) with added diffuse functions, and with no counterpoise correction. Open shells are unrestricted, and so is a singlet where that lowers it. Each species has the spin that is lowest in ωB97M-V, which is the main method. ωB97M(2) is a double hybrid. Its second-order term can fail badly for a partly filled d shell, above all in the first row.", "thermal_terms": "An ideal gas at 1 bar, of rigid rotors with PBE0-D3(BJ)'s unscaled harmonic vibrations. The entropy of modes under about 100 cm⁻¹ is damped by Grimme's formula. Only one conformer counts, so entropies and free energies of floppy molecules are rough. All the methods share these terms, and the spin–orbit shift.", "charges_and_bond_orders": "Intrinsic charges and spin populations come from the DFT code's own form of intrinsic atomic orbitals, and bond orders are Wiberg–Mayer indices in similar orbitals.", "spin_orbit_coupling": "Its shift is that of self-consistent two-component PBE0, in a triple-zeta basis with spin–orbit core potentials on heavy atoms. A light degenerate radical has its first-order lowering instead, and a free F, Cl or Br atom has its hydride's shift plus that lowering (an atom's from the DFT code's built-in PBE atom)."}, "check_against_measurements": "This reaction counts as unchecked, as the check had too few cases like it. On 30 measured transition metals' bond enthalpies (nearly all to F, Cl or methyl, and none of them to Zr or Hf), ωB97M-V is off by a mean of 18 kJ/mol (4.8%), and passes the marks that were set beforehand.", "check_of_the_search": "Of 139 random reactions that were searched again, with 2.5 times the effort and other random starts, 0 of 263 species and 2 of 32 saddles came out over 4 kJ/mol lower. The largest fall in a barrier was 41 kJ/mol (13%). The reaction enthalpies moved by a mean of 0.1 kJ/mol (0.04%). That leaves out 1 whose repeat hadn't ended.", "products_less_reactants": {"enthalpy_at_298_K_kJ_per_mol": {"ωB97M-V": 263.9, "PBE0-D3(BJ)": 268.0, "r²SCAN-D4": 272.9, "ωB97M(2)": 295.1}, "agreement": "The 4 values agree on its sign. They span 31 kJ/mol, or 12% of ωB97M-V's.", "its_parts_kJ_per_mol": {"ωB97M-V electronic energy": 275.8, "spin–orbit shift": -0.2, "PBE0-D3(BJ) zero-point energy": -11.7, "heating to 298 K": 0.0}, "PBE0-D3(BJ)_entropy_at_298_K_J_per_mol_K": 215, "ωB97M-V_Gibbs_energy_at_1_bar_kJ_per_mol": {"298 K": 200, "500 K": 153, "700 K": 106}, "D3(BJ)_dispersion's_part_of_PBE0's_value_kJ_per_mol": 31.2}, "the_broken_bond_in_PBE0-D3(BJ)": {"ligand": "Me-amd", "binds": "by 2 of its 2 possible donor atoms", "distances_Å": {"Ru–N": [2.066, 2.071]}, "sum_of_those_bonds'_orders": 0.96, "ligand's_intrinsic_charge_e": -0.34, "ligand's_Bader_charge_e": -0.47, "electronic_energy_to_part_the_unrelaxed_fragments_kJ_per_mol": 468, "their_relaxation_afterwards_kJ_per_mol": {"the rest": -137, "the ligand": -52}}, "ceilings_on_the_rate": {"method": "A rough ceiling, as no path was searched: the equilibrium constant, times the rate at which the two products would rejoin if every collision of hard spheres 5 Å across did so, and at most kT/h. A barrier to rejoining, a change of spin or the need to line up makes the real rate lower, perhaps by powers of ten. It's the forward rate alone, in the high-pressure limit, so a small molecule at a reactor's pressure can be far slower, and a surface far faster. The rates aren't checked against measurements, and an error of 10 kJ/mol changes one 8-fold at 300 °C. The methods share their entropies, whose error can be tenfold too, and isn't in the spread.", "200 °C": {"log10_of_the_rate_per_s": {"ωB97M-V": -7.9, "PBE0-D3(BJ)": -8.3, "r²SCAN-D4": -8.9, "ωB97M(2)": -11.3}, "spread_across_methods_in_powers_of_ten": 3.4, "in_ωB97M-V": {"set_by": "the products' parting", "ΔH_kJ_per_mol": 262, "log10_of_the_prefactor_of_exp(−ΔH/RT)_per_s": 21.0}}, "300 °C": {"log10_of_the_rate_per_s": {"ωB97M-V": -2.7, "PBE0-D3(BJ)": -3.1, "r²SCAN-D4": -3.6, "ωB97M(2)": -5.6}, "spread_across_methods_in_powers_of_ten": 2.8, "in_ωB97M-V": {"set_by": "the products' parting", "ΔH_kJ_per_mol": 261, "log10_of_the_prefactor_of_exp(−ΔH/RT)_per_s": 21.1}}, "400 °C": {"log10_of_the_rate_per_s": {"ωB97M-V": 0.9, "PBE0-D3(BJ)": 0.6, "r²SCAN-D4": 0.2, "ωB97M(2)": -1.5}, "spread_across_methods_in_powers_of_ten": 2.4, "in_ωB97M-V": {"set_by": "the products' parting", "ΔH_kJ_per_mol": 260, "log10_of_the_prefactor_of_exp(−ΔH/RT)_per_s": 21.1}}}, "species": [{"species": "Ru(Me-amd)3", "name": "tris(N,N'-dimethylacetamidinato)ruthenium", "formula": "C12H27N6Ru", "spin": "doublet", "⟨S²⟩_in_ωB97M-V": 0.753, "spins_tried": ["doublet", "quartet", "sextet"], "starts_relaxed": {"by the learned potential": 46, "by DFT, until clearly higher": 4}, "in_PBE0-D3(BJ)": {"bonds_to_the_centre": [{"ligand": "Me-amd", "count": 3, "binds": "by 2 of its 2 possible donor atoms", "distances_Å": {"Ru–N": [2.065, 2.069]}, "sum_of_those_bonds'_orders": 0.97, "ligand's_intrinsic_charge_e": -0.34}], "angles_degrees": {"N–Ru–N": [63, 87, 88, 89, 105, 106, 164, 165]}, "centre's_charge_e": {"intrinsic": 1.01, "Bader": 1.4}, "centre's_intrinsic_spin_population": 0.86, "dipole_moment_D": 0.06, "highest_filled_level_eV": -4.66, "orbital_gap_eV": 3.62, "zero_point_energy_kJ_per_mol": 1033.8, "entropy_at_298_K_J_per_mol_K": 721, "strongest_harmonic_infrared_bands_[cm⁻¹,km/mol]": [[1249, 223], [1582, 362], [1614, 313], [2984, 358], [3000, 284]], "atoms_Å": "Ru 0.000 0.000 0.000; C -1.849 1.348 -2.334; N -0.627 1.070 -1.650; C 0.575 1.116 -2.203; C 0.876 1.751 -3.523; N 1.430 0.493 -1.412; C 2.854 0.549 -1.467; H -2.585 1.738 -1.629; H -1.724 2.090 -3.130; H -2.286 0.447 -2.787; H 0.511 2.779 -3.548; H 0.379 1.205 -4.329; H 1.943 1.760 -3.731; H 3.231 0.980 -2.400; H 3.276 -0.455 -1.371; H 3.259 1.144 -0.639; C -1.031 -2.382 -1.987; N -0.977 -1.652 -0.762; C -1.946 -1.621 0.140; C -3.101 -2.570 0.174; N -1.728 -0.611 0.964; C -2.335 -0.389 2.235; H -1.617 -3.303 -1.901; H -1.463 -1.790 -2.806; H -0.020 -2.658 -2.294; H -3.719 -2.420 1.056; H -3.731 -2.433 -0.708; H -2.751 -3.604 0.170; H -2.637 0.657 2.332; H -1.628 -0.593 3.050; H -3.221 -1.008 2.402; C 1.132 -1.931 2.363; N 1.051 -0.705 1.640; C 1.382 0.500 2.068; C 2.227 0.823 3.259; N 0.862 1.401 1.250; C 1.259 2.771 1.184; H 1.728 -1.852 3.278; H 1.581 -2.710 1.740; H 0.134 -2.288 2.647; H 2.438 -0.062 3.854; H 3.181 1.252 2.943; H 1.732 1.557 3.897; H 2.028 2.941 0.417; H 1.655 3.139 2.136; H 0.402 3.392 0.916"}}, {"species": "Ru(Me-amd)2", "name": "bis(N,N'-dimethylacetamidinato)ruthenium", "formula": "C8H18N4Ru", "spin": "triplet", "⟨S²⟩_in_ωB97M-V": 2.007, "spins_tried": ["singlet", "triplet", "quintet"], "electronic_energies_of_other_low_spins_over_this_one_kJ_per_mol": {"broken-symmetry singlet (a mixture of spins, with ⟨S²⟩ = 0.89 in ωB97M-V)": {"ωB97M-V": 32.1, "PBE0-D3(BJ)": 29.3, "r²SCAN-D4": 25.6, "ωB97M(2)": 28.7}}, "starts_relaxed": {"by the learned potential": 74, "by DFT, until clearly higher": 4}, "in_PBE0-D3(BJ)": {"bonds_to_the_centre": [{"ligand": "Me-amd", "count": 2, "binds": "by 2 of its 2 possible donor atoms", "distances_Å": {"Ru–N": [2.051, 2.053]}, "sum_of_those_bonds'_orders": 0.99, "ligand's_intrinsic_charge_e": -0.33}], "angles_degrees": {"N–Ru–N": [64, 116, 180]}, "centre's_charge_e": {"intrinsic": 0.67, "Bader": 0.97}, "centre's_intrinsic_spin_population": 1.84, "dipole_moment_D": 0.01, "highest_filled_level_eV": -4.71, "orbital_gap_eV": 3.7, "zero_point_energy_kJ_per_mol": 688.0, "entropy_at_298_K_J_per_mol_K": 574, "strongest_harmonic_infrared_bands_[cm⁻¹,km/mol]": [[1252, 222], [1432, 181], [1578, 500], [2992, 441], [3046, 158]], "atoms_Å": "Ru 0.000 0.000 0.000; C -0.369 0.929 -3.117; N 0.178 0.981 -1.793; C 1.467 1.199 -1.564; C 2.465 1.496 -2.634; N 1.743 1.049 -0.275; C 3.076 1.091 0.253; H -0.200 1.862 -3.668; H 0.041 0.106 -3.719; H -1.446 0.781 -3.050; H 2.663 0.594 -3.219; H 3.406 1.850 -2.219; H 2.073 2.248 -3.321; H 3.570 2.048 0.049; H 3.718 0.290 -0.133; H 3.026 0.978 1.335; C 0.392 -0.941 3.110; N -0.177 -0.981 1.794; C -1.466 -1.196 1.567; C -2.493 -1.490 2.610; N -1.743 -1.046 0.277; C -3.084 -1.073 -0.229; H -0.007 -0.126 3.728; H 0.241 -1.881 3.653; H 1.467 -0.789 3.022; H -2.036 -1.781 3.553; H -3.158 -2.287 2.275; H -3.110 -0.605 2.784; H -3.706 -0.257 0.161; H -3.055 -0.974 -1.314; H -3.591 -2.018 0.000"}}, {"species": "Me-amd", "name": "the neutral radical of the N,N'-dimethylacetamidinato ligand", "formula": "C4H9N2", "smiles": "C[N]C(C)=NC", "spin": "doublet", "⟨S²⟩_in_ωB97M-V": 0.786}], "run_times": ["search over shapes, conformers and spins, with the learned potential OrbMol-v2, 3 runs (15 to 46 atoms): 58 to 922 s each on 4 vCPUs (AMD EPYC).", "PBE0-D3(BJ) relaxations and vibrations, in the DFT code (46 atoms): 2,841 s on 32 vCPUs (AMD EPYC).", "single points in four functionals, with PBE0's charges and bond orders, in the DFT code (46 atoms): 572 s on 32 vCPUs (AMD EPYC).", "PBE0-D3(BJ) relaxations and vibrations, in the DFT code (31 atoms): 3,207 s on 16 vCPUs (AMD EPYC).", "single points in four functionals, with PBE0's charges and bond orders, in the DFT code, 2 runs (31 atoms): 489 to 1,001 s each on 16 vCPUs (AMD EPYC).", "PBE0-D3(BJ) relaxations and vibrations, in the DFT code (15 atoms): 69 s on 4 vCPUs (AMD EPYC).", "single points in four functionals, with PBE0's charges and bond orders, in the DFT code (15 atoms): 68 s on 4 vCPUs (AMD EPYC).", "PBE0 single points without and with spin–orbit coupling, in the DFT code, 2 runs (31 to 46 atoms): 195 to 443 s each on 16 vCPUs (AMD EPYC).", "PBE0 single points without and with spin–orbit coupling, in the DFT code (15 atoms): 29 s on 4 vCPUs (AMD EPYC).", "PBE0-D3(BJ) single points of the two unrelaxed fragments, in the DFT code (31 atoms): 35 s on 16 vCPUs (AMD EPYC)."]}